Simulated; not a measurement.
{"formula": "CoSb3", "space_group": "Im-3", "property": "a first look at the phonon spectrum and its stability", "method": {"name": "harmonic phonons in a learned potential, starting from the crystal as relaxed in r²SCAN", "program": "the learned potential PET-OMat", "settings": {"potential": "PET-OMat"}, "run_in": "PET-OMat", "by_quantity": ["standard entropy: PET-OMat, harmonic, on a structure that the potential relaxed and DFT didn't, at 298 K", "heat capacity: PET-OMat, harmonic, at constant volume, on a structure that the potential relaxed and DFT didn't, at 298 K", "highest phonon at Γ without LO–TO splitting: PET-OMat, harmonic, on a structure that the potential relaxed and DFT didn't"], "in_general": "The potential, and not DFT, relaxes the crystal. Force constants come from moving each atom in a supercell. A potential has no electric fields or spins, so the LO–TO splitting is missing. In PET-MAD, 14 of 217 non-magnetic crystals known at room temperature have imaginary modes, and nine in ten of the stable ones' entropies lie within 8% of measured ones (CRC Handbook; Robie and Hemingway, 1995). The potential gives the forces, and no DFT is run. Our own scripts relax the crystal, and find the force constants and frequencies at the calculated wavevectors. phonopy interpolates, and the scripts sum over its modes."}, "notes": ["Dispersion: every mode's frequency in cm⁻¹ along three lines from Γ, in the reciprocal axes of the conventional cell, up to the wave that doubles the primitive cell. A point with * is interpolated."], "structure": {"cell": {"a": 9.056}, "sites": [["Co", "8c", 0.25, 0.25, 0.25], ["Sb", "24g", 0, 0.1586, 0.334]], "relaxed_in": "r²SCAN", "starting_structure": "a measured one from the Crystallography Open Database"}, "values": {"has_no_imaginary_phonon_by_a_learned_potential": true, "lowest_optical_phonon_at_Γ_(negative_if_imaginary)_by_a_learned_potential_in_cm⁻¹": 77, "highest_phonon_at_Γ_without_the_LO_shift_by_a_learned_potential_in_cm⁻¹": 255, "lowest_phonon_among_the_waves_that_double_the_cell_(negative_if_imaginary)_by_a_learned_potential_in_cm⁻¹": 56, "most_imaginary_phonon_(negative_or_0_if_there_is_none)_by_a_learned_potential_in_cm⁻¹": 0, "top_of_the_phonon_spectrum_by_a_learned_potential_in_cm⁻¹": 268, "mean_phonon_frequency_by_a_learned_potential_in_cm⁻¹": 153, "ratio_of_the_lowest_phonon_gap's_upper_edge_to_its_lower_(1_if_there_is_no_gap)_by_a_learned_potential": 1.07, "zero-point_energy_by_a_learned_potential_in_meV_per_atom": 28.5, "vibrational_entropy_at_298_K_by_a_learned_potential_in_J/(K·mol_of_atoms)": 35.5, "harmonic_heat_capacity_at_298_K_by_a_learned_potential_in_J/(K·mol_of_atoms)": 23.7}, "notes_on_the_results": {"notes": ["Harmonic phonons in the learned potential PET-OMat, which learned PBE, from moving each atom in a supercell at least 18 Å across. The potential itself relaxed the crystal, to 23.65 Å³ per atom, and every value here is for that structure, which DFT didn't relax. The potential has no electric fields, so a polar insulator's LO–TO splitting is missing, and the top of its spectrum may be too low.", "Stability: no mode is imaginary at the wavevectors that were calculated, and the interpolation finds none between them, though it can miss a weak instability to a uniform strain.", "At Γ the optical modes are at 77 (×3), 79 (×3), 102 (×3), 112, 118 (×3), 124 (×2), 127 (×2), 140 (×3), 141, 144 (×3), 167, 170 (×3), 176 (×3), 178 (×2), 230 (×3), 237, 242 (×3), 249 (×2) and 255 (×3) cm⁻¹. The whole spectrum's top is 268 cm⁻¹.", "On the zone's boundary, where a wave doubles the cell, the lowest mode at each point is 56 cm⁻¹ at H and 57 cm⁻¹ at N. The softest has 91% of its kinetic energy on Sb. Sb moves furthest.", "Branches, with each element's share of their kinetic energy: 12 from 0 to 102 cm⁻¹ (96% Sb); 24 from 109 to 197 cm⁻¹ (95% Sb); 12 from 229 to 268 cm⁻¹ (85% Co, 15% Sb). The widest gap between them spans 32 cm⁻¹. The lowest gap runs from 102 to 109 cm⁻¹, and the frequency of its upper edge is 1.07 times that of its lower edge.", "The mean frequency is 153 cm⁻¹. By element it is 226 for Co and 129 for Sb. At 298 K the root-mean-square displacement along one axis is 0.067 Å for Co and 0.078 Å for Sb.", "The zero-point energy is 28.5 meV per atom, and the vibrational free energy, with it, is −29 meV per atom at 298 K, −169 at 600 K and −415 at 1000 K. At 298 K the entropy is 35.5 and the heat capacity at constant volume 23.7 J/(K·mol of atoms), which is 95% of 3R. These leave out anharmonicity, thermal expansion and any part of the electrons or spins.", "Along (ζ, 0, 0), ζ = 0: 0 (×3), 77 (×3), 79 (×3), 102 (×3), 112, 118 (×3), 124 (×2), 127 (×2), 140 (×3), 141, 144 (×3), 167, 170 (×3), 176 (×3), 178 (×2), 230 (×3), 237, 242 (×3), 249 (×2), 255 (×3); ζ = 1/2: 42, 43, 67, 68, 72, 76, 83, 84, 84, 85, 96, 100, 110, 116, 117, 118, 127, 127, 129, 129, 133, 137, 138, 143, 146, 146, 146, 161, 164, 164, 170, 173, 175, 177, 177, 185, 230, 234, 235, 238, 242, 245, 245, 252, 252, 256, 256, 264; ζ = 1: 56 (×3), 73 (×3), 78 (×3), 87 (×3), 117 (×3), 125 (×2), 131 (×3), 134, 138 (×3), 148 (×2), 160 (×3), 161, 165 (×2), 176 (×3), 197, 229 (×3), 240 (×3), 245, 255 (×3), 268 (×2).", "Along (ζ, ζ, 0), ζ = 0: as above; ζ = 1/4*: 31, 38, 57, 72, 73, 74, 80, 81, 82, 95, 98, 101, 112, 114, 116, 119, 128, 128, 131, 132, 133, 137, 139, 140, 142, 145, 147, 158, 166, 169, 171, 175, 175, 176, 178, 180, 232, 234, 236, 236, 242, 245, 246, 248, 250, 254, 256, 259; ζ = 1/2: 57, 59, 59, 70, 72, 79, 80, 82, 88, 90, 96, 99, 114, 117, 118, 121, 122, 125, 127, 133, 136, 137, 137, 138, 138, 146, 148, 149, 165, 168, 171, 174, 174, 176, 178, 182, 232, 236, 237, 238, 242, 245, 248, 249, 251, 254, 258, 266.", "Along (ζ, ζ, ζ), ζ = 0: as above; ζ = 1/2: 60 (×2), 73 (×3), 80 (×3), 90 (×3), 99, 120 (×3), 125 (×2), 129 (×3), 132, 134 (×3), 144 (×3), 151 (×3), 177 (×2), 178 (×3), 181, 234 (×3), 245 (×2), 246, 248 (×3), 260 (×3); ζ = 1: 56 (×3), 73 (×3), 78 (×3), 87 (×3), 117 (×3), 125 (×2), 131 (×3), 134, 138 (×3), 148 (×2), 160 (×3), 161, 165 (×2), 176 (×3), 197, 229 (×3), 240 (×3), 245, 255 (×3), 268 (×2)."]}, "run_times": {"this_calculation": ["The learned potential PET-OMat, relaxation, and finite-displacement phonons in a supercell (256 atoms, 96 displacements): 97 s on 4 vCPUs (AMD EPYC).", "phonopy, phonon spectrum and thermal properties from given force constants (16 atoms): 2 s on 4 vCPUs (AMD EPYC).", "phonopy, phonon dispersion from given force constants (16 atoms): 1 s on 4 vCPUs (AMD EPYC).", "Together these used 6.7 vCPU-minutes."]}}